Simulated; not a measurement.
{"material": "amorphous Zn₇₉Hf₂₁ oxide", "family": "amorphous oxide semiconductors", "design": {"base": "Zn", "second": "Hf", "second_percent": 21, "third": null, "third_percent": 0, "fourth": null, "fourth_percent": 0}, "nominal_atomic_percent": {"Hf": 9.5, "O": 54.75, "Zn": 35.75}, "method": "One cell of this glass, which learned potentials quenched from the melt and DFT then relaxed. One cell's values scatter about the glass's. Springs kept the hot anions from pairing. So fast a quench leaves more disorder than a real glass has, and the composition may really crystallise or unmix. VASP then calculated the cells in r²SCAN+rVV10 at one k-point, without spin. A cell counts as relaxed if no force is over 0.15 eV/Å. A learned potential proposes how the ions follow a strain or a field, and directions in which it slides are pinned. That can leave one cell's modulus a fifth too high. The moduli are Voigt's averages, an upper bound. Neighbours are counted within 1.32 times the cation's usual distance to its three nearest anions, and their means are over the cations. The mean bond length averages each kind of bond's median. The formation energy is from the elements' crystals and molecules, whose runs had their own cutoff and k-meshes, with no correction. The electrons' responses are plain r²SCAN's. ε∞ is from our DFT code, by perturbation theory on a 3×3×3 mesh, with the cells as VASP had relaxed them. The ions' part of κ is VASP's, with Born charges from a finite field at one k-point. The spectrum is VASP's, of independent electrons on a 3×3×3 mesh, with the empty bands raised by HSE06's shift. Tauc's line is fitted where α is 30,000 to 200,000 per cm, and no gap is given where it ends well below the cells' lowest transitions. The index is at 633 nm, from our DFT code's ε∞, with that spectrum's dispersion.", "check_against_measurements": {"summary": "Against measurements on dense films and bulk glasses of oxides and oxynitrides, this method's mean error, and its root-mean-square error in a change, were: density 1% low and 5% (45 cases); Young's modulus 18% low and 21% (29 cases); index 1% high and 3% (34 cases); dielectric constant κ 3% low and 37% (76 cases); Tauc gap 13% low and 23% (31 cases, and 1 with no value). Over amorphous materials of all sorts, they were 1% high and 2% for 50 bond lengths, and 1% high and 13% for 53 coordination numbers. No formation energy or thermal conductivity was compared. Those cases had ε∞ from VASP's finite field at one k-point, so the index and κ with our DFT code's ε∞ haven't been compared with measurements.", "properties": {"density": {"bar": "met", "least_change_taken_as_resolved": "12%"}, "Young's modulus": {"bar": "missed, with an error in a change of 21% (23% among films), against a bar of 11% and 64% for predicting no change", "least_change_taken_as_resolved": "26%"}, "refractive index": {"bar": "missed, with an error in a change of 4.1% among films, against a bar of 3.5% and 19% for predicting no change", "least_change_taken_as_resolved": "7%"}, "dielectric constant κ": {"bar": "missed, with an error in a change of 37% (45% among films), against a bar of 15% and 90% for predicting no change", "least_change_taken_as_resolved": "57%"}, "mean bond length": {"bar": "missed, with an error in a change of 2.7% among films, against a bar of 2% and 22% for predicting no change", "least_change_taken_as_resolved": "4%"}, "mean coordination number": {"bar": "missed, with an error in a change of 13% (15% among films), against a bar of 10% and 69% for predicting no change", "least_change_taken_as_resolved": "17%"}}}, "atoms_in_the_cell": {"Hf": 9, "O": 53, "Zn": 35}, "density_g_per_cm3": 6.633, "youngs_modulus_gpa": 95.127, "mean_coordination": 4.568, "mean_bond_length_angstrom": 2.015, "formation_energy_ev_per_atom": -2.115, "static_dielectric_constant": 14.533, "refractive_index": 2.076, "bulk_modulus_gpa": 97.477, "shear_modulus_gpa": 35.565, "electronic_dielectric_constant": 4.145, "hse06_gap_between_levels_at_gamma_ev": 3.212, "failures": [], "structure_from_the_learned_potential": {"cubic_cell_side_angstrom": 10.624, "positions_angstrom": {"Hf": [[4.168, 9.102, 1.995], [2.661, 0.901, 7.794], [6.983, 5.553, 8.991], [5.122, 2.916, 8.791], [6.099, 6.628, 1.835], [3.235, 3.424, 5.318], [9.287, 3.506, 9.267], [1.886, 3.854, 9.119], [6.812, 2.634, 1.063]], "O": [[0.232, 3.669, 7.963], [10.333, 3.77, 2.851], [9.843, 0.468, 1.438], [3.584, 10.409, 6.304], [6.728, 9.932, 8.399], [6.353, 7.022, 3.94], [8.095, 6.163, 2.127], [2.074, 9.094, 1.61], [6.849, 3.491, 9.726], [6.505, 10.321, 5.28], [4.238, 5.261, 5.128], [2.021, 1.982, 4.648], [2.128, 7.518, 5.8], [8.539, 9.147, 3.244], [3.702, 4.29, 10.08], [8.752, 3.11, 0.753], [3.318, 2.9, 7.32], [2.584, 5.444, 8.036], [4.061, 7.043, 2.273], [9.304, 2.076, 5.39], [4.052, 10.078, 0.217], [9.791, 9.178, 9.505], [9.219, 1.456, 8.958], [10.436, 6.938, 7.837], [8.312, 4.371, 7.596], [1.336, 6.646, 3.327], [0.412, 3.919, 10.51], [5.764, 6.385, 10.378], [0.876, 1.035, 6.886], [5.874, 4.393, 2.027], [6.515, 2.02, 7.318], [4.893, 2.243, 0.384], [1.958, 9.723, 8.515], [7.165, 0.644, 0.477], [1.336, 4.46, 5.53], [6.07, 8.621, 1.598], [4.327, 7.566, 7.934], [2.162, 1.883, 9.52], [0.828, 9.951, 4.229], [2.152, 7.131, 10.272], [7.243, 1.792, 2.935], [8.741, 5.422, 9.917], [4.587, 0.942, 8.61], [7.515, 7.086, 7.729], [4.938, 2.584, 4.724], [1.706, 1.506, 1.692], [7.568, 4.237, 4.629], [4.197, 10.472, 3.379], [9.232, 9.992, 6.792], [9.702, 6.502, 5.03], [3.056, 4.154, 2.998], [10.354, 6.965, 0.96], [5.483, 4.71, 7.859]], "Zn": [[0.052, 7.275, 9.713], [4.215, 5.887, 6.924], [0.258, 5.205, 4.059], [1.569, 2.929, 2.986], [10.603, 10.528, 8.252], [8.758, 2.908, 3.7], [1.267, 6.092, 6.802], [9.155, 5.889, 6.803], [5.503, 0.264, 6.836], [2.658, 0.136, 4.579], [0.705, 8.03, 4.596], [8.897, 0.038, 10.359], [0.812, 10.398, 2.279], [3.782, 6.312, 9.598], [1.621, 7.115, 1.518], [3.157, 6.137, 3.783], [8.107, 0.119, 2.323], [8.028, 6.084, 4.162], [10.183, 0.282, 5.372], [8.982, 8.404, 7.843], [6.922, 8.784, 4.321], [9.148, 7.876, 2.054], [5.718, 4.261, 4.03], [7.98, 0.666, 7.554], [2.373, 9.066, 10.226], [4.017, 3.975, 1.348], [10.564, 2.296, 1.084], [2.91, 8.648, 7.072], [0.3, 2.847, 6.186], [3.179, 1.257, 0.484], [5.741, 10.542, 9.984], [9.516, 5.102, 1.162], [7.576, 3.167, 6.232], [6.021, 8.29, 7.95], [5.717, 0.975, 4.064]]}}, "structure_relaxed_by_dft": {"cubic_cell_side_angstrom": 10.589, "positions_angstrom": {"Hf": [[4.147, 9.074, 1.993], [2.647, 0.901, 7.761], [6.972, 5.537, 8.953], [5.103, 2.907, 8.766], [6.079, 6.608, 1.831], [3.22, 3.434, 5.286], [9.257, 3.485, 9.23], [1.886, 3.846, 9.08], [6.782, 2.634, 1.063]], "O": [[0.232, 3.68, 7.927], [10.294, 3.754, 2.832], [9.794, 0.443, 1.436], [3.58, 10.371, 6.278], [6.738, 9.898, 8.388], [6.315, 7.005, 3.943], [8.065, 6.151, 2.121], [2.07, 9.049, 1.609], [6.836, 3.487, 9.699], [6.517, 10.314, 5.282], [4.238, 5.261, 5.12], [2.016, 1.977, 4.638], [2.166, 7.484, 5.714], [8.522, 9.116, 3.26], [3.699, 4.267, 10.05], [8.725, 3.097, 0.747], [3.287, 2.898, 7.314], [2.589, 5.433, 7.999], [4.051, 7.02, 2.291], [9.257, 2.067, 5.371], [4.031, 10.02, 0.205], [9.756, 9.126, 9.477], [9.203, 1.442, 8.934], [10.414, 6.919, 7.791], [8.279, 4.343, 7.571], [1.314, 6.625, 3.308], [0.417, 3.903, 10.483], [5.755, 6.38, 10.343], [0.869, 1.039, 6.854], [5.853, 4.39, 2.02], [6.494, 2.01, 7.309], [4.876, 2.229, 0.382], [1.931, 9.685, 8.477], [7.137, 0.645, 0.482], [1.331, 4.458, 5.507], [6.062, 8.609, 1.598], [4.313, 7.566, 7.92], [2.135, 1.862, 9.491], [0.82, 9.904, 4.216], [2.151, 7.08, 10.233], [7.214, 1.796, 2.928], [8.733, 5.418, 9.877], [4.57, 0.927, 8.586], [7.492, 7.052, 7.663], [4.944, 2.596, 4.751], [1.692, 1.489, 1.687], [7.553, 4.244, 4.612], [4.194, 10.455, 3.367], [9.215, 9.953, 6.763], [9.684, 6.508, 5.015], [3.048, 4.14, 3.03], [10.322, 6.93, 0.966], [5.47, 4.696, 7.834]], "Zn": [[0.031, 7.218, 9.681], [4.219, 5.888, 6.909], [0.255, 5.182, 4.028], [1.56, 2.912, 2.971], [10.575, 10.486, 8.23], [8.724, 2.9, 3.678], [1.279, 6.083, 6.763], [9.131, 5.852, 6.775], [5.476, 0.268, 6.819], [2.642, 0.126, 4.558], [0.642, 7.99, 4.586], [8.844, 0.006, 10.32], [0.794, 10.339, 2.266], [3.793, 6.292, 9.567], [1.633, 7.058, 1.504], [3.127, 6.208, 3.857], [8.046, 0.098, 2.309], [8.004, 6.09, 4.152], [10.147, 0.281, 5.337], [8.951, 8.37, 7.803], [6.89, 8.761, 4.331], [9.129, 7.861, 2.045], [5.698, 4.286, 4.031], [7.964, 0.67, 7.506], [2.366, 9.014, 10.182], [3.983, 3.966, 1.365], [10.527, 2.253, 1.05], [2.886, 8.617, 7.036], [0.293, 2.841, 6.16], [3.165, 1.243, 0.479], [5.72, 10.497, 9.959], [9.494, 5.067, 1.166], [7.527, 3.154, 6.199], [6.012, 8.275, 7.903], [5.704, 0.992, 4.062]]}}, "run_times": ["r²SCAN response to a field in our DFT code, 4 runs (97 to 102 atoms): 29 to 34 s each on one H100."]}